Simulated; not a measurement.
{"formula": "PuPt3", "space_group": "Pm-3m", "property": "electric field gradients and quadrupole couplings", "method": {"name": "r²SCAN", "program": "dft", "known_error": "These runs use the DFT code's usual PAW data, as the ground state did."}, "notes": ["The gradients are for atoms at rest. Vzz is the tensor's principal value of largest size.", "Spin–orbit coupling is left out, which can move the gradients at and beside Pu and Pt. In our tests it moved some heavy elements' by next to nothing, and Bi's in Bi₂Se₃ by over half.", "We haven't compared a gradient at Pt with measurement, so the known error doesn't cover it.", "The gradients are those of the magnetic state, whose order, uneven filling of the orbitals or slight distortion can give a site a gradient or an asymmetry that the structure's symmetry forbids. Where it makes a site's atoms differ, the largest is given.", "The remaining notes are on the crystal's structure and ground state.", "A partly filled 5f shell has several states in r²SCAN, and a calculation can end in one that is up to 0.1 eV per atom above the lowest, with another gap and another ranking of the magnetic orders. In our tests, r²SCAN's volumes for metals with moments on plutonium ran from 6% too small to 10% too large.", "The ground state's moments on plutonium are the spins alone, without the orbital moments that spin–orbit coupling brings. The real moments on plutonium, and their order, may be quite different, and in many such metals they vanish.", "DFT can miss strong correlation in the 5f bands of plutonium, so the real states at the Fermi level may be quite different.", "r²SCAN can give a metal moments that are too large, or that the real one lacks, and can choose the wrong order."], "caution": "The crystal's structure or ground state is in some doubt; see the notes after the results.", "values": {"sites": {"Pu": {"Vzz_1e21_V_per_m2": 0.0}, "Pt": {"Vzz_1e21_V_per_m2": -14.9, "asymmetry": 0.0, "Vzz_axis": "along ⟨100⟩"}}}, "structure": {"cell": {"a": 4.139}, "sites": [["Pu", "1a", 0, 0, 0], ["Pt", "3c", 0, 0.5, 0.5]], "relaxed_in": "r²SCAN", "starting_structure": "a measured one from the Crystallography Open Database"}, "ground_state": {"method": "r²SCAN", "program": "dft", "energy_above_hull_meV_per_atom": 0, "magnetic_order": "ferromagnetic"}, "notes_on_the_results": {"notes": ["Among the atoms of Pt, Vzz lies along 3 different directions.", "By Löwdin's projections in the DFT code, Pt's d orbitals hold 8.94 electrons, and dxy + dx²−y² − (dxz + dyz)/2 − dz² is −0.02, with z along the axis of Vzz. These counts move charge from anions to cations, so they compare only between sites with like neighbours, and to about 0.03 electron. A positive imbalance makes Vzz more positive, but uneven p orbitals, which aren't counted, often outweigh it.", "The gradient at Pt is what is left of large parts that cancel.", "The remaining notes are on the crystal's structure and ground state.", "Learned potentials relaxed some other structures of this formula and put them higher, and DFT didn't calculate them, so one may still be lower."]}, "run_times": {"this_property": ["r²SCAN single point with electric field gradients (4 atoms, 13,718 k-points, spin-polarised): 40 s on 4 vCPUs (AMD EPYC).", "r²SCAN single point with electric field gradients on a coarser k-mesh as a check (4 atoms, 5,488 k-points, spin-polarised): 1.8 min on 4 vCPUs (Intel Xeon).", "r²SCAN single point (4 atoms, 3,456 k-points, spin-polarised): 40 s on 4 vCPUs (AMD EPYC).", "Together these used 12 vCPU-minutes."]}}